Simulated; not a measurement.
{"reaction": "Ir(allyl)(cod) + H2 → IrH(cod) + propene", "what": "Exchange of allyl in (allyl)(1,5-cyclooctadiene)iridium with H2, in the gas", "ligands": {"allyl": "allyl", "cod": "1,5-cyclooctadiene"}, "about": "Each species is calculated as one uncharged molecule in vacuum, in its lowest form found, whatever its form in a real solid, liquid or vapour. Molecules are chosen to fill series, and some have never been made.", "series": ["Exchange of X in Ir(cod)X with H2, in the gas"], "method": {"program": "The DFT code, in Gaussian basis sets, with all electrons and scalar relativity (X2C).", "structures": "Shapes, conformers and spins were searched with the learned potential OrbMol-v2. The lowest few of each spin were then relaxed in PBE0-D3(BJ), which also gave the harmonic vibrations. That used x2c-TZVPPall on C and H, and the energies' basis on other atoms.", "energies": "Single points on those structures, each with a search for lower electronic states, in x2c-TZVPPall (quadruple zeta from K on) with added diffuse functions, and with no counterpoise correction. Open shells are unrestricted, and so is a singlet where that lowers it. Each species has the spin that is lowest in ωB97M-V, which is the main method. ωB97M(2) is a double hybrid. Its second-order term can fail badly for a partly filled d shell, above all in the first row.", "CCSD(T)": "On restricted Hartree–Fock orbitals, in x2c-TZVPPall, plus MP2's change on going to x2c-QZVPPall with added diffuse functions. Hf to Hg instead have cc-pwCVTZ-PP and cc-pwCVQZ-PP, with core potentials. The valence is correlated, with any shells just under it, and the rest is frozen. It isn't extrapolated to a complete basis.", "thermal_terms": "An ideal gas at 1 bar, of rigid rotors with PBE0-D3(BJ)'s unscaled harmonic vibrations. The entropy of modes under about 100 cm⁻¹ is damped by Grimme's formula. Only one conformer counts, so entropies and free energies of floppy molecules are rough. All the methods share these terms, and the spin–orbit shift.", "charges_and_bond_orders": "Intrinsic charges and spin populations come from the DFT code's own form of intrinsic atomic orbitals, and bond orders are Wiberg–Mayer indices in similar orbitals.", "spin_orbit_coupling": "Its shift is that of self-consistent two-component PBE0, in a triple-zeta basis with spin–orbit core potentials on heavy atoms. A light degenerate radical has its first-order lowering instead, and a free F, Cl or Br atom has its hydride's shift plus that lowering (an atom's from the DFT code's built-in PBE atom)."}, "check_against_measurements": "This reaction counts as unchecked, as the check had too few cases like it. On 30 measured exchange enthalpies (nearly all the mean, per ligand, of replacing all of a centre's halides, methyls or hydrides with HF or water), ωB97M-V is off by a mean of 5 kJ/mol (11%), and passes the marks that were set beforehand.", "check_of_the_search": "Of 139 random reactions that were searched again, with 2.5 times the effort and other random starts, 0 of 263 species and 2 of 32 saddles came out over 4 kJ/mol lower. The largest fall in a barrier was 41 kJ/mol (13%). The reaction enthalpies moved by a mean of 0.1 kJ/mol (0.04%). That leaves out 1 whose repeat hadn't ended.", "products_less_reactants": {"enthalpy_at_298_K_kJ_per_mol": {"ωB97M-V": 117.8, "PBE0-D3(BJ)": 119.2, "r²SCAN-D4": 124.2, "ωB97M(2)": 135.2, "CCSD(T)": 120.8}, "agreement": "The 5 values agree on its sign. They span 17 kJ/mol, or 15% of ωB97M-V's.", "its_parts_kJ_per_mol": {"ωB97M-V electronic energy": 106.5, "spin–orbit shift": -2.3, "PBE0-D3(BJ) zero-point energy": 18.2, "heating to 298 K": -4.7}, "PBE0-D3(BJ)_entropy_at_298_K_J_per_mol_K": 73, "ωB97M-V_Gibbs_energy_at_1_bar_kJ_per_mol": {"298 K": 96, "500 K": 81, "700 K": 68}, "D3(BJ)_dispersion's_part_of_PBE0's_value_kJ_per_mol": 14.8}, "barrier": {"path": "One step, in the reactant's spin, in which one molecule of the co-reactant binds to the centre, and passes a hydrogen to the leaving ligand's donor atom. No other mechanism was searched, and one may be faster. Oxidative addition followed by reductive elimination, a common path on a centre with d electrons to spare, wasn't searched.", "no_result": "In 32 tries the learned potential OrbMol-v2 found no saddle point that joins these reactants and products. That doesn't show that there is none."}, "species": [{"species": "Ir(allyl)(cod)", "name": "(allyl)(1,5-cyclooctadiene)iridium", "formula": "C11H17Ir", "spin": "singlet", "spins_tried": ["singlet", "triplet"], "starts_relaxed": {"by the learned potential": 54, "by DFT, until clearly higher": 2}, "in_PBE0-D3(BJ)": {"bonds_to_the_centre": [{"ligand": "allyl", "count": 1, "binds": "by 3 of its 3 possible donor atoms", "distances_Å": {"Ir–C": [2.14, 2.143, 2.159]}, "sum_of_those_bonds'_orders": 1.28, "ligand's_intrinsic_charge_e": -0.36}, {"ligand": "cod", "count": 1, "binds": "by 4 of its 4 possible donor atoms", "distances_Å": {"Ir–C": [2.123, 2.127, 2.135, 2.14]}, "sum_of_those_bonds'_orders": 2.07, "ligand's_intrinsic_charge_e": -0.27}], "angles_degrees": {"allyl–Ir–cod": [165]}, "centre's_charge_e": {"intrinsic": 0.63, "Bader": 0.48}, "dipole_moment_D": 0.49, "highest_filled_level_eV": -5.84, "orbital_gap_eV": 4.6, "zero_point_energy_kJ_per_mol": 664.8, "entropy_at_298_K_J_per_mol_K": 444, "strongest_harmonic_infrared_bands_[cm⁻¹,km/mol]": [[369, 33], [3016, 97], [3066, 93], [3098, 36], [3146, 58]], "atoms_Å": "Ir 0.000 0.000 0.000; C -0.175 1.922 0.923; C 1.141 1.786 0.415; C 1.302 1.418 -0.943; H -0.323 2.069 1.986; H -0.929 2.395 0.291; H 1.978 1.697 1.101; H 2.290 1.183 -1.320; H 0.622 1.844 -1.682; C 1.288 -2.607 0.728; C 0.064 -2.576 1.653; C -0.646 -1.241 1.613; C -1.735 -0.968 0.759; C -2.296 -1.948 -0.241; C -1.210 -2.608 -1.097; C -0.016 -1.697 -1.304; C 1.132 -1.730 -0.484; H 1.510 -3.639 0.428; H 2.163 -2.254 1.279; H 0.382 -2.783 2.676; H -0.636 -3.370 1.388; H -0.580 -0.658 2.526; H -2.444 -0.215 1.099; H -2.911 -2.708 0.259; H -2.974 -1.394 -0.895; H -0.885 -3.550 -0.649; H -1.630 -2.874 -2.069; H 0.133 -1.353 -2.325; H 2.073 -1.425 -0.932"}}, {"species": "H2", "name": "hydrogen", "formula": "H2", "smiles": "[H][H]", "spin": "singlet"}, {"species": "IrH(cod)", "name": "(1,5-cyclooctadiene)hydridoiridium", "formula": "C8H13Ir", "spin": "singlet", "spins_tried": ["singlet", "triplet"], "starts_relaxed": {"by the learned potential": 46, "by DFT, until clearly higher": 3}, "in_PBE0-D3(BJ)": {"bonds_to_the_centre": [{"ligand": "H", "count": 1, "distances_Å": {"Ir–H": 1.63}, "bond_order": 0.69, "relaxed_force_constant_N_per_m": 239, "ligand's_intrinsic_charge_e": -0.3}, {"ligand": "cod", "count": 1, "binds": "by 4 of its 4 possible donor atoms", "distances_Å": {"Ir–C": [2.034, 2.036, 2.142, 2.17]}, "sum_of_those_bonds'_orders": 2.44, "ligand's_intrinsic_charge_e": -0.18}], "angles_degrees": {"H–Ir–cod": [136]}, "centre's_charge_e": {"intrinsic": 0.48, "Bader": 0.39}, "dipole_moment_D": 1.94, "highest_filled_level_eV": -5.77, "orbital_gap_eV": 4.04, "zero_point_energy_kJ_per_mol": 500.0, "entropy_at_298_K_J_per_mol_K": 384, "strongest_harmonic_infrared_bands_[cm⁻¹,km/mol]": [[2064, 292], [3022, 75], [3067, 66], [3105, 50], [3128, 44]], "atoms_Å": "Ir 0.000 0.000 0.000; H -0.891 0.044 -1.364; C 0.561 1.829 2.297; C 0.890 2.667 1.054; C 0.480 1.966 -0.230; C 1.383 1.125 -0.980; C 2.792 0.808 -0.557; C 2.893 0.365 0.911; C 1.637 -0.329 1.386; C 0.589 0.345 2.030; H 1.239 2.091 3.118; H -0.444 2.082 2.640; H 1.957 2.898 1.015; H 0.377 3.627 1.121; H -0.281 2.487 -0.806; H 1.235 1.092 -2.056; H 3.149 0.000 -1.201; H 3.452 1.664 -0.748; H 3.098 1.224 1.553; H 3.746 -0.305 1.026; H 1.723 -1.399 1.566; H -0.053 -0.251 2.680"}}, {"species": "propene", "name": "propene", "formula": "C3H6", "smiles": "C=CC", "spin": "singlet"}], "run_times": ["search over shapes, conformers and spins, with the learned potential OrbMol-v2, 4 runs (2 to 29 atoms): 10 to 454 s each on 4 vCPUs (AMD EPYC).", "PBE0-D3(BJ) relaxations and vibrations, in the DFT code (29 atoms): 309 s on 16 vCPUs (AMD EPYC).", "single points in four functionals, with PBE0's charges and bond orders, in the DFT code (29 atoms): 189 s on 16 vCPUs (AMD EPYC).", "PBE0-D3(BJ) relaxations and vibrations, in the DFT code, 2 runs (2 to 9 atoms): 3 to 12 s each on 4 vCPUs (AMD EPYC).", "single points in four functionals, with PBE0's charges and bond orders, in the DFT code, 2 runs (2 to 9 atoms): 10 to 27 s each on 4 vCPUs (AMD EPYC).", "PBE0-D3(BJ) relaxations and vibrations, in the DFT code (22 atoms): 439 s on 8 vCPUs (AMD EPYC).", "single points in four functionals, with PBE0's charges and bond orders, in the DFT code (22 atoms): 618 s on 8 vCPUs (AMD EPYC).", "PBE0 single points without and with spin–orbit coupling, in the DFT code, 2 runs (22 to 29 atoms): 22 s each on 8 vCPUs (AMD EPYC).", "CCSD(T) in a triple-zeta basis, and MP2 in a quadruple-zeta one, in the DFT code, 2 runs (22 to 29 atoms): 25 to 68 s each on one H200.", "PBE0 single points without and with spin–orbit coupling, in the DFT code, 2 runs (2 to 9 atoms): 3 to 4 s each on 4 vCPUs (AMD EPYC).", "CCSD(T) in a triple-zeta basis, and MP2 in a quadruple-zeta one, in the DFT code (2 atoms): 3 s on 4 vCPUs (AMD EPYC).", "CCSD(T) in a triple-zeta basis, and MP2 in a quadruple-zeta one, in the DFT code (9 atoms): 7 s on 8 vCPUs (AMD EPYC).", "search for the saddle point, with the learned potential OrbMol-v2 (31 atoms): 1,295 s on 4 vCPUs (AMD EPYC)."]}